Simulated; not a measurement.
{"formula": "Y2Pd2O7", "space_group": "Fd-3m", "property": "orbital make-up of the electronic states", "method": {"name": "r²SCAN, with Löwdin's projections of the states", "program": "our DFT code", "known_error": "In our tests on 61 crystals, our DFT code and VASP agreed within 0.05 eV on a centre and 1 point on a share nine times in ten, but another choice of orbitals often changes a share by 10 to 60% of itself, and typically moves a centre by 0.1 eV, or by 0.3 for an early metal's d and 0.7 for a metal's p."}, "notes": ["Our DFT code projects the states on free atoms' orbitals, made orthogonal by Löwdin's method, and our own script averages over energy, so counts and shares are approximate.", "A shell's centre is the mean energy of the middle 80% of its filled states, over all its element's atoms, and its marks are the means around their 10% and 90% points. Its count includes its share of the bonds, so a formally empty shell has one too.", "What a shell has below the lowest energy that is counted, as in the 2s bands of N, O and F, is left out, so its count can be short.", "Energies are from the valence-band top, and states are counted down to −12 eV. A shell may have gaps between its marks, so its centre is a mean and needn't be a level. Weight in a distant band can pull a mark far out, and the centre too.", "The shares of the highest filled and the lowest empty state are means over any states that are degenerate with them. Those within 0.3 eV can differ, since a flatter band nearby can outweigh that state.", "The rest of the states lies in shells that aren't named, such as most elements' outer s, or in no orbital, as between the atoms. Most metals' empty p shells aren't projected on, so their neighbours' counts and shares take in part of that weight.", "The d shell of Y is wide enough to take in part of the neighbours' states, so its weight in the filled states can be too high.", "The remaining notes are on the crystal's structure and ground state.", "In our tests on compounds of Rh, Ir, Pd, Pt or Au with oxygen or a halogen, the gap in r²SCAN was typically 30 to 50% narrower than HSE06's, which may itself be too wide."], "values": {"filled_shells": {"Y 4d": {"electrons_per_atom": 1.1, "centre_eV": -3.07, "lower_mark_eV": -5.4, "upper_mark_eV": -1.0}, "Pd 4d": {"electrons_per_atom": 7.9, "centre_eV": -3.46, "lower_mark_eV": -6.0, "upper_mark_eV": -0.6}, "O 2p": {"electrons_per_atom": 4.9, "centre_eV": -2.7, "lower_mark_eV": -5.6, "upper_mark_eV": -0.7}}, "shares_within_0.3_eV_of_the_valence_band_top_percent": {"O 2p": 57, "Pd 4d": 38, "Y 4d": 2, "the rest": 4}, "shares_within_0.3_eV_of_the_conduction_band_bottom_percent": {"Pd 4d": 48, "O 2p": 35, "Y 4d": 8, "the rest": 10}, "shares_of_the_highest_filled_state_percent": {"O 2p": 60, "Pd 4d": 37, "the rest": 3}, "shares_of_the_lowest_empty_state_percent": {"Pd 4d": 49, "O 2p": 29, "Y 4d": 11, "the rest": 11}}, "structure": {"origin_choice": 2, "cell": {"a": 10.141}, "sites": [["Y", "16c", 0, 0, 0], ["Pd", "16d", 0.5, 0.5, 0.5], ["O", "8a", 0.125, 0.125, 0.125], ["O", "48f", 0.4118, 0.125, 0.125]], "relaxed_in": "r²SCAN", "starting_structure": "a calculated one from the Alexandria database"}, "ground_state": {"method": "r²SCAN", "program": "our DFT code", "energy_above_hull_meV_per_atom": 0, "magnetic_order": "none"}, "run_times": {"this_property": ["Our DFT code, r²SCAN single point with density of states (22 atoms, 5×5×5 k-mesh, 10×10×10 k-mesh for the density of states): 12 s on 16 vCPUs (AMD EPYC)."]}}